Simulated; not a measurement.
{"formula": "SrZnCo2F8", "space_group": "P2/m", "property": "orbital make-up of the electronic states", "method": {"name": "r²SCAN+U (U = 2.3 eV on Co), with Löwdin's projections of the states", "program": "our DFT code", "known_error": "In our tests on eleven compounds of Cr to Ni, VASP's U, which acts on other orbitals than our DFT code's, gave the d states 1 to 9 points more of the valence edge, in one made the lowest empty state another band's, and moved the d states' centre up by up to 0.4 eV and the anion's p down by up to 0.6 in the five where those were compared, while another choice of orbitals often changes a share by 10 to 60% of itself."}, "notes": ["Our DFT code projects the states on free atoms' orbitals, made orthogonal by Löwdin's method, and our own script averages over energy, so counts and shares are approximate.", "A shell's centre is the mean energy of the middle 80% of its filled states, over all its element's atoms, and its marks are the means around their 10% and 90% points. Its count includes its share of the bonds, so a formally empty shell has one too.", "What a shell has below the lowest energy that is counted, as in the 2s bands of N, O and F, is left out, so its count can be short.", "In our tests against measurement (in arXiv:1505.05245 and arXiv:2007.11150), r²SCAN put the d states of Zn and Cd 1.6 to 3.2 eV too high.", "Energies are from the valence-band top, and states are counted down to −12 eV, or −17 for Zn 3d. A shell may have gaps between its marks, so its centre is a mean and needn't be a level. Weight in a distant band can pull a mark far out, and the centre too.", "The U lowers the filled states of the shell that it acts on and raises the empty ones, so these figures depend on its size.", "The shares of the highest filled and the lowest empty state are means over any states that are degenerate with them. Those within 0.3 eV can differ, since a flatter band nearby can outweigh that state.", "The rest of the states lies in shells that aren't named, such as most elements' outer s, or in no orbital, as between the atoms. At the lowest empty state it is so large that the named shells are a poor description. Most metals' empty p shells aren't projected on, so their neighbours' counts and shares take in part of that weight.", "The empty d shell of Sr is projected on for the shares, and not for the counts.", "The d shell of Sr is wide enough to take in part of the neighbours' states, so its weight in the filled states can be too high.", "The remaining notes are on the crystal's structure and ground state.", "In our tests on five chlorides and bromides, the gap in r²SCAN with a U was up to 1.5 eV too narrow. We have tested no fluoride, whose gap may be several eV too narrow.", "r²SCAN+U can choose the wrong magnetic order, or give one to a crystal that really has none."], "caution": "The crystal's structure or ground state is in some doubt; see the notes after the results.", "structure": {"cell": {"a": 4.836, "b": 6.668, "c": 4.927, "beta": 91.71}, "sites": [["Sr", "1a", 0, 0, 0], ["Zn", "1b", 0, 0.5, 0], ["Co", "2l", 0.5, 0.2643, 0.5], ["F", "2m", 0.3679, 0, 0.7004], ["F", "2n", 0.3194, 0.5, 0.7124], ["F", "4o", 0.1858, 0.2845, 0.2267]], "relaxed_in": "r²SCAN+U (U = 2.3 eV on Co)", "starting_structure": "a calculated one from the Alexandria database"}, "values": {"filled_shells": {"Zn 3d": {"electrons_per_atom": 10.0, "centre_eV": -4.06, "lower_mark_eV": -5.6, "upper_mark_eV": -2.1}, "Co 3d": {"electrons_per_atom": 7.1, "centre_eV": -2.15, "lower_mark_eV": -5.1, "upper_mark_eV": -0.1}, "F 2p": {"electrons_per_atom": 5.8, "centre_eV": -3.61, "lower_mark_eV": -5.4, "upper_mark_eV": -1.9}}, "shares_within_0.3_eV_of_the_valence_band_top_percent": {"Co 3d": 86, "F 2p": 13}, "shares_within_0.3_eV_of_the_conduction_band_bottom_percent": {"Co 3d": 95, "F 2p": 3, "the rest": 2}, "shares_of_the_highest_filled_state_percent": {"Co 3d": 83, "F 2p": 16}, "shares_of_the_lowest_empty_state_percent": {"Co 3d": 57, "F 2p": 2, "the rest": 41}}, "ground_state": {"method": "r²SCAN+U", "program": "our DFT code", "energy_above_hull_meV_per_atom": 75, "magnetic_order": "antiferromagnetic"}, "notes_on_the_results": {"notes": ["The remaining notes are on the crystal's structure and ground state.", "The electrons with a U may settle in several states, and this is the lowest that a search found in this cell."]}, "run_times": {"this_property": ["Our DFT code, r²SCAN+U single point with density of states, 2 runs (24 atoms, 80 k-points, 539-point k-mesh for the density of states, spin-polarised): 55 to 64 s each on 16 vCPUs (AMD EPYC).", "Of these, the runs added for the analysis of the shells (methods run: r²SCAN+U) used 15 vCPU-minutes.", "Of these, the runs added for the analysis of the band edges (methods run: r²SCAN+U) used 17 vCPU-minutes.", "A calculation may also rest on runs that weren't added for it."]}}